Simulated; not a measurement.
{"formula": "Mn2Cu4InSn", "space_group": "R-3m", "property": "magnetic ground state among collinear orders", "method": {"name": "r²SCAN", "program": "dft", "known_error": "On metals of V to Ni other than oxides and halides in our tests, it told rightly whether a magnet has a net moment or is an antiferromagnet in 82 of 96, made strong magnets' net moments 14% too large on average, and gave moments to 13 of 22 that have no magnetic order. Its competing phases and elements may have used any of our builds. Put on one zero, their energies agreed within 0.13 meV per atom in nine of ten, but about one magnetic run in fifty ended in another state."}, "notes": ["The moments are spins alone, and a site's is that within a sphere whose radius is about 0.4 of its atom's shortest bond.", "The values with spin–orbit coupling rest on a further run, with no atom moved and the spins started along c. All the others leave it out.", "Moments that are too large can reverse the polarisation's sign, as they do in iron.", "In our tests r²SCAN made most magnetic metals' net moments too large, a few by over half. A weak moment can be several times too large, and even a large one may not be real."], "caution": "Some of these results are doubtful; see the notes after them.", "structure": {"cell": {"a": 4.37, "c": 21.43}, "sites": [["Mn", "6c", 0, 0, 0.2509], ["Cu", "6c", 0, 0, 0.1248], ["Cu", "6c", 0, 0, 0.3749], ["In", "3a", 0, 0, 0], ["Sn", "3b", 0, 0, 0.5]], "relaxed_in": "r²SCAN", "starting_structure": "a calculated one from the Alexandria database"}, "values": {"magnetic_order": "ferromagnetic", "kind_of_order_is_decided_in_this_method": true, "net_moment_μB_per_formula_unit": 8.1, "magnetisation_T": 0.8, "site_moments_μB": {"Mn": 3.96, "In": -0.04}, "spin_polarisation_at_fermi_level_percent": -9, "with_spin_orbit": {"sizes_of_spin_moments_μB": {"Mn": 3.95}, "net_spin_moment_μB_per_formula_unit": 8.02}, "without_it_on_the_same_k_points": {"sizes_of_spin_moments_μB": {"Mn": 3.95}, "net_spin_moment_μB_per_formula_unit": 8.02}, "list_of_orders": [{"order": "parallel spins", "energy_meV_per_magnetic_atom": 0}, {"order": "spins opposed in none of the Mn–Mn pairs at 4.34 Å and all at 4.40 Å", "energy_meV_per_magnetic_atom": 45}, {"order": "spins opposed in all of the Mn–Mn pairs at 4.34 Å and none at 4.40 Å", "energy_meV_per_magnetic_atom": 46}, {"order": "spins opposed in 2/3 of the Mn–Mn pairs at 4.34 Å and 2/3 at 4.40 Å", "energy_meV_per_magnetic_atom": 89}]}, "ground_state": {"method": "r²SCAN", "program": "dft", "energy_above_hull_meV_per_atom": 43}, "notes_on_the_results": {"notes": ["By their coarse meshes of k-points, the list's energies can be several meV off.", "The polarisation is averaged over about 0.1 eV, and is negative since it favours the minority spin.", "This is the lowest state found from eight collinear starts. The list's distances and energies, per Mn, are from rougher runs with fewer k-points, on the structure relaxed from parallel spins. With the two compared states relaxed and with the full k-points, the best other state of short period (spins opposed in 2/3 of the pairs at 4.34 Å and 2/3 at 4.40 Å) lies 72 meV per Mn higher. An order that turns over less often, as with two layers up and two down, or unevenly, as with one spin in four, lies closer to parallel spins, at +45 meV per Mn in the rougher runs, but isn't counted as the best other state. At least one more order whose period is longer than the shortest in its direction lies closer too, and isn't counted either. The list leaves out further states, from +129 up."]}}